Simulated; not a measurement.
{"material": "amorphous Ge₃₇Sb₂₄S₃₉", "nominal_atomic_percent": {"Ge": 37.0, "S": 39.0, "Sb": 24.0}, "how_its_cells_were_made": "A learned potential (a NEP) cooled 6 melts of about 100 atoms (starting temperature 1200 K) at 0.7 K/ps, under 0.3 GPa, and another, PET-MAD, annealed them. VASP, in r²SCAN+rVV10 without spin, then relaxed each glass's atoms and volume at 0 K. The melts were cooled under a load, which was chosen to bring six trial glasses near their measured densities. So fast a quench leaves more disorder than a real glass has, and the composition may really crystallise or unmix.", "cell": "Number 1 of 6. One cell's values scatter about the glass's.", "atoms_in_the_cell": {"Ge": 37, "S": 39, "Sb": 24}, "structure": {"method": "A learned potential's quench, last relaxed in r²SCAN+rVV10 by our DFT code.", "cubic_cell_side_angstrom": 13.753, "positions_angstrom": {"Ge": [[8.11, 4.64, 5.88], [13.03, 0.31, 12.53], [4.13, 3.13, 11.33], [1.76, 4.59, 4.32], [12.95, 7.87, 0.33], [2.68, 9.41, 8.55], [13.42, 4.19, 2.91], [7.34, 10.59, 0.21], [7.78, 6.54, 13.34], [9.1, 2.6, 2.35], [2.59, 2.56, 5.59], [2.69, 4.55, 0.84], [11.26, 7.34, 2.23], [4.64, 2.63, 8.9], [13.22, 9.98, 9.89], [10.54, 9.36, 8.42], [3.21, 9.61, 3.76], [4.59, 6.47, 8.86], [6.3, 7.78, 11.66], [5.49, 2.31, 3.02], [11.52, 7.39, 12.0], [9.6, 11.53, 7.45], [2.35, 11.94, 9.0], [11.27, 13.3, 7.0], [1.89, 11.0, 12.22], [8.92, 8.82, 4.84], [13.74, 0.69, 4.13], [8.92, 7.51, 1.52], [7.62, 0.69, 8.69], [2.29, 8.33, 6.26], [10.89, 1.62, 5.66], [5.35, 12.23, 2.68], [12.46, 0.45, 9.02], [2.83, 11.27, 0.74], [13.58, 1.88, 1.95], [2.35, 1.78, 8.02], [6.78, 3.8, 8.1]], "S": [[8.0, 1.26, 0.97], [7.5, 3.54, 3.64], [2.25, 0.8, 4.25], [7.82, 12.28, 12.63], [9.85, 3.27, 6.7], [13.06, 2.33, 5.59], [4.89, 2.49, 5.41], [0.14, 12.26, 9.59], [4.27, 8.24, 5.13], [3.19, 12.5, 11.06], [6.88, 10.67, 2.39], [7.8, 0.87, 6.48], [4.15, 5.52, 6.89], [6.65, 5.77, 9.35], [5.43, 0.41, 8.99], [5.29, 1.63, 12.6], [11.91, 1.04, 0.68], [1.39, 12.34, 2.06], [6.5, 4.79, 0.41], [8.61, 12.52, 9.35], [5.56, 9.7, 12.86], [11.28, 0.28, 10.92], [4.85, 8.75, 8.73], [12.77, 9.38, 7.76], [6.51, 0.16, 3.61], [3.34, 9.22, 1.59], [2.57, 13.26, 7.25], [7.69, 7.56, 3.39], [9.26, 9.51, 0.41], [4.54, 12.74, 0.71], [3.42, 5.26, 2.92], [8.24, 2.6, 9.6], [7.96, 9.08, 10.52], [1.15, 9.36, 4.59], [10.18, 4.17, 1.13], [3.94, 11.68, 4.27], [2.95, 5.79, 10.18], [11.05, 9.07, 3.84], [10.3, 1.09, 3.54]], "Sb": [[11.18, 5.2, 3.92], [2.34, 1.85, 0.94], [6.6, 11.1, 10.8], [7.38, 2.81, 12.87], [10.57, 3.24, 12.57], [5.54, 0.01, 6.04], [1.63, 8.64, 10.9], [11.0, 11.6, 3.22], [12.19, 6.5, 6.26], [9.52, 7.29, 6.96], [13.39, 3.84, 11.77], [0.18, 5.38, 0.59], [13.02, 11.38, 12.92], [9.51, 5.73, 11.47], [10.84, 9.91, 11.13], [13.45, 10.53, 1.83], [11.36, 4.81, 8.5], [13.26, 6.33, 10.21], [1.73, 1.76, 11.9], [8.27, 11.38, 5.22], [1.62, 5.81, 6.78], [13.59, 2.95, 8.96], [4.33, 5.5, 12.53], [12.98, 12.14, 5.31]]}}, "density": {"method": "The volume that VASP's r²SCAN+rVV10 gave after the learned potential's quench.", "known_error": "It was about 4% under the measured density in 32 chalcogenide glasses and films.", "g_per_cm3": 4.38}, "thermal_conductivity": {"method": "Calculated by the harmonic theory of Allen and Feldman, in r²SCAN+rVV10 without spin, by our plane-wave PAW DFT code. That relaxed the cell's atoms again at its volume, to 0.003 eV/Å, and found its force constants by perturbation theory, at 300 eV and Γ. They were interpolated to 4×4×4 wavevectors. The long-ranged forces of the Born charges are left out in this cell, and the levels there are smeared by 0.05 eV. A mode's diffusivity sums its couplings to the others by the heat flux, and we gave that sum's delta function a Gaussian's standard deviation of 0.5 meV, which is four spacings of the lower half of the modes. The modes have Bose–Einstein statistics, and the structure is frozen at every temperature. Anharmonicity, the long free paths of sound waves, any electrons' heat and a film's interfaces are left out.", "known_error": "It usually reads low, and it failed its check on changes. For about 35 chalcogenide glasses and films at room temperature, it gave a median of about 0.75 of the measured value, and 0.6 to 1.15 for eight in ten. Most bulk selenides read about 0.7, as did Ge₂Sb₂Te₅, the best-measured film, while one laboratory's films and two Te-rich glasses mostly read high. It followed the changes among bulk Ge–Ga–Se glasses, but among like tellurides it did worse than assuming none. Other temperatures are unchecked, and many such glasses soften or crystallise below 600 K.", "at_300_k_w_per_m_k": 0.207, "along_x_y_and_z_at_300_k_w_per_m_k": [0.187, 0.19, 0.244], "by_temperature_w_per_m_k": {"100 K": 0.18, "150 K": 0.195, "200 K": 0.202, "250 K": 0.205, "300 K": 0.207, "400 K": 0.209, "500 K": 0.21, "600 K": 0.211}, "notes_on_the_results": {"cautions": ["Its response to a field was very uneven, or off by over 10% by the program's estimate, so it was run again without the field."]}}, "run_times": ["r²SCAN+rVV10 relaxation, perturbation theory with a field and Allen–Feldman sums in our DFT code (100 atoms): 647 s on 16 vCPUs (AMD EPYC).", "r²SCAN+rVV10 relaxation, perturbation theory and Allen–Feldman sums in our DFT code (100 atoms): 593 s on 16 vCPUs (AMD EPYC)."]}